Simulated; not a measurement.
{"formula": "SrPa2Cl11", "space_group": "I4/mcm", "property": "electric field gradients and quadrupole couplings", "method": {"name": "r²SCAN+rVV10", "program": "dft", "known_error": "In our tests on 74 crystals, none a known magnet or with a U, 83 quadrupole couplings lay typically 10% from the measured ones, but small ones can be far off, and in four salts with nearly degenerate d orbitals Fe's Mössbauer splittings were mostly 1.6 to 3 times too large."}, "notes": ["The gradients are for atoms at rest. Vzz is the tensor's principal value of largest size. A coupling is the size of eQVzz/h, for the isotope's tabulated quadrupole moment Q (Stone, IAEA, INDC(NDS)-0833, 2021). A site's number counts its element's sites in the structure's order.", "Spin–orbit coupling is left out, which can move the gradients at and beside Pa. In our tests it moved some heavy elements' by next to nothing, and Bi's in Bi₂Se₃ by over half.", "The gradients are those of the magnetic state, whose order, uneven filling of the orbitals or slight distortion can give a site a gradient or an asymmetry that the structure's symmetry forbids. Where it makes a site's atoms differ, the largest is given. An NQR line leaves out the hyperfine field of that order, which would split it.", "The remaining notes are on the crystal's structure and ground state.", "Few compounds of Pa have been made, so a missing competing phase is likelier than usual.", "A partly filled 5f shell has several states in r²SCAN, and a calculation can end in one that is up to 0.1 eV per atom above the lowest, with another gap and another ranking of the magnetic orders.", "r²SCAN+rVV10 can give a metal moments that are too large, or that the real one lacks, and can choose the wrong order."], "caution": "Some of these results are doubtful; see the notes after them.", "values": {"sites": {"Sr": {"Vzz_1e21_V_per_m2": 2.53, "asymmetry": 0.0, "isotope": "87Sr", "quadrupole_coupling_size_MHz": 18.6, "highest_NQR_line_MHz": 3.11}, "Pa": {"Vzz_1e21_V_per_m2": null}, "Cl1": {"Vzz_1e21_V_per_m2": 9.31, "asymmetry": 0.41, "Vzz_axis": "at right angles to c (towards a neighbouring Pa)", "isotope": "35Cl", "quadrupole_coupling_size_MHz": 18.4, "highest_NQR_line_MHz": 9.46}, "Cl2": {"Vzz_1e21_V_per_m2": 2.66, "asymmetry": 0.09, "Vzz_axis": "at right angles to c (towards a neighbouring Pa)", "isotope": "35Cl", "quadrupole_coupling_size_MHz": 5.25, "highest_NQR_line_MHz": 2.63}, "Cl3": {"Vzz_1e21_V_per_m2": 6.22, "asymmetry": 0.15, "Vzz_axis": "towards a neighbouring Pa", "isotope": "35Cl", "quadrupole_coupling_size_MHz": 12.3, "highest_NQR_line_MHz": 6.16}}}, "structure": {"cell": {"a": 11.777, "c": 13.391}, "sites": [["Sr", "4a", 0, 0, 0.25], ["Pa", "8h", 0.1658, 0.6658, 0], ["Cl", "4d", 0, 0.5, 0], ["Cl", "8h", 0.3137, 0.8137, 0], ["Cl", "32m", 0.0605, 0.2168, 0.3643]], "relaxed_in": "r²SCAN+rVV10", "starting_structure": "a calculated one from the Alexandria database"}, "ground_state": {"method": "r²SCAN+rVV10", "program": "dft", "energy_above_hull_meV_per_atom": 88, "magnetic_order": "antiferromagnetic", "kind_of_order_is_decided_in_this_method": false}, "notes_on_the_results": {"notes": ["In 10²¹ V/m², Vzz comes out as −8.21 (asymmetry 0.92) at Pa. That isn't given as a value, since the f shell may be partly filled, and this calculation can't be relied on for which of its orbitals are filled.", "By Löwdin's projections, Cl1's p orbital along the axis of Vzz holds 1.67 electrons, and the two across it 1.83 each on average; Cl2's p orbital along the axis of Vzz holds 1.68 electrons, and the two across it 1.77 each on average; Cl3's p orbital along the axis of Vzz holds 1.70 electrons, and the two across it 1.82 each on average. These counts move charge from anions to cations, so they compare only between sites with like neighbours, and to about 0.03 electron. In our tests an imbalance of under 0.2 electron followed the gradient poorly.", "At Sr, a coarser mesh of k-points may change the gradient by up to a quarter, or by 0.04 × 10²¹ V/m² where it is small.", "Where the asymmetry is near 1, Vzz's sign and axis say little.", "The remaining notes are on the crystal's structure and ground state.", "The ground state's moments on protactinium are the spins alone, without the orbital moments that spin–orbit coupling brings. The real moments on protactinium, and their order, may be quite different, or they may vanish.", "The magnetic order is undecided, since the lowest states are too close to rank with confidence.", "The ground state's Fermi level lies less than 0.1 eV above a gap of about 2.5 eV, with 2 electrons between them for every 28 atoms, and less than 0.1 eV below a gap of about 0.9 eV, with 2 holes between them for every 28 atoms. r²SCAN puts the filled 5f levels of protactinium too high and the empty ones too low, which can close a gap. Such salts are usually insulators, so the real crystal may well have a gap."]}, "run_times": {"this_property": ["r²SCAN+rVV10 single point with electric field gradients, 2 runs (28 atoms, spin-polarised): 2.6 min (75 k-points) and 6.2 min (5×5×5 k-mesh) on 16 vCPUs.", "r²SCAN+rVV10 single point (28 atoms, 5×5×5 k-mesh, spin-polarised): 7.5 min on 16 vCPUs (Intel Xeon).", "Together these used 4.4 vCPU-hours."]}}